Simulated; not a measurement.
{"formula": "K3CoO2", "space_group": "Pnma", "property": "magnetic ordering temperature, exchange couplings and magnons", "method": {"name": "r²SCAN fit to collinear orders' energies, with a classical Monte Carlo", "program": "The DFT code and UppASD 6.0.2", "known_error": "On insulators in our tests, it came within a quarter of the measured ordering temperature for 8 of 17, and was mostly too high."}, "notes": ["The couplings are from the energies of collinear orders, with the relaxed crystal held. 15 runs were made, in cells of up to 48 atoms. The k-meshes have 8 to 16 points.", "The magnons are from linear spin-wave theory without anisotropy.", "The Curie–Weiss temperature is much rougher than an ordering temperature, and can have the wrong sign where couplings compete.", "A coupling's neighbours are the number of such pairs that an atom of its first site has, on average.", "With the same couplings, quantum spins S would have mean-field and Curie–Weiss temperatures (S + 1)/S times as large as these classical ones.", "The remaining notes are on the crystal's structure and ground state.", "r²SCAN can choose the wrong magnetic order, or give one to a crystal that really has none."], "caution": "The crystal's structure or ground state is in some doubt; see the notes after the results.", "values": {"neel_temperature_K": 5.4, "mean_field_temperature_K": 11, "curie_weiss_temperature_K": -13, "model_keeps_the_order": true, "magnon_bandwidth_meV": 2.7, "fastest_magnon_speed_km_per_s": 1.3, "slowest_magnon_speed_km_per_s": 0.69, "mean_spins_with_what_they_induce_μB": {"Co": 2.0}, "chief_couplings": [{"pair": "Co–Co", "distance_Å": 5.07, "neighbours": 2, "spins": "opposed", "J_meV": -1.3}, {"pair": "Co–Co", "distance_Å": 5.97, "neighbours": 2, "spins": "opposed", "J_meV": -0.18}, {"pair": "Co–Co", "distance_Å": 5.97, "neighbours": 2, "spins": "opposed", "J_meV": -0.05}, {"pair": "Co–Co", "distance_Å": 7.26, "neighbours": 2, "spins": "parallel", "J_meV": -0.11}, {"pair": "Co–Co", "distance_Å": 7.84, "neighbours": 2, "spins": "opposed", "J_meV": -0.02}]}, "structure": {"cell": {"a": 11.833, "b": 7.258, "c": 5.971}, "sites": [["K", "4c", 0.0964, 0.25, 0.2206], ["K", "8d", 0.1385, 0.0002, 0.6692], ["Co", "4c", 0.3815, 0.25, 0.6808], ["O", "4c", 0.2826, 0.25, 0.463], ["O", "4c", 0.4732, 0.25, 0.9096]], "relaxed_in": "r²SCAN", "starting_structure": "a calculated one from the Materials Project"}, "ground_state": {"method": "r²SCAN", "program": "dft", "energy_above_hull_meV_per_atom": 0, "magnetic_order": "antiferromagnetic"}, "notes_on_the_results": {"notes": ["They are fitted to E = −Σ J e·e over pairs of unit vectors, so a positive J favours parallel spins. There are 7 couplings, out to 7.8 Å, which take in those of longer bonds. Of the couplings, 2 are too small to tell from none, and taken as none. The fit misses the energies by 0.02 meV per spin, where those energies span 3.1 meV per spin.", "All of one atom's couplings add up to: Co +2.90 meV. In such a sum each counts as positive where it favours this order. In the model, parallel spins lie 3.1 meV per spin above this order, with the structure held.", "In the model this order is stable against every small turn, so no spiral, canting or other order lies lower.", "The remaining notes are on the crystal's structure and ground state.", "Without a U, the gap in r²SCAN of a compound with moments on an open d shell can be several times too narrow."]}, "run_times": {"this_property": ["r²SCAN single point, 4 runs (24 atoms, 16 k-points, spin-polarised): 57 to 80 s each on 4 vCPUs (AMD EPYC), summing to 4.6 min.", "r²SCAN single point, 11 runs (48 atoms, spin-polarised): from 19 s to 43 s (both of those: 8 k-points) on 16 vCPUs (AMD EPYC), summing to 5.5 min.", "UppASD, classical Heisenberg Monte Carlo temperature scan with the model's ground state and spin waves (4 spins and 20 couplings per cell, supercells of some thousands of spins): 21 s on 16 vCPUs (AMD EPYC).", "Together these used 1.9 vCPU-hours."]}}